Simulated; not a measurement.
{"material": "amorphous SiO₂/largely crystalline HfO₂ with an oxide layer of 75% Ag and 25% Be", "family": "dipole layers between amorphous silica and largely crystalline hafnia", "design": {"dopant": "Be", "codopant": "Ag", "share": 75}, "added_cations_1e14_per_cm2": {"Ag": 5.44, "Be": 1.81}, "method": "Learned potentials made this structure. NEP89 quenched the two films, and PET-MAD relaxed them, and then, with every mass set to 25 u, melted the middle of the stack at 5000 K, held it at 3200 K for 4.5 ps, cooled it to 1400 K in 9 ps and then to 100 K, and relaxed it. r²SCAN at 500 eV (PAW, Γ point, dipole correction) then relaxed it for up to 12 steps, towards 0.12 eV/Å. Atoms tagged 0 stayed where the potentials put them, and those tagged 2 moved as one body. The undoped stacks' and crystalline oxides' values were calculated beforehand in the DFT code, with the same PAW files. A threshold shift is the vacuum step of a blank, which is the same stack with a layer of HfO₂, less this stack's.", "check_against_measurements": "This method missed its check: for six elements, differences between mean shifts were 0.32 V off, where 0.25 was allowed and predicting no change gives 0.44. That supports a large change's direction, and not its size. The other quantities are unchecked. No measured shift was compared for Ag. No measured shift was compared for Be.", "limits": "There is no silicon channel, gate metal or fixed charge, and the layer was put at the interface by hand. The potentials have no explicit long-range electrostatics. PET-MAD's energies favour large dipoles more than r²SCAN's do, so it probably exaggerates differences between layers. The slab's free faces can set its gap. The melt's height is fixed by an assumed volume for each oxide, which the added thickness mostly repeats.", "note": "This is one small glass. Its step scatters from glass to glass by 0.6 to 1.2 V, depending on the layer, so only the mean of many is a prediction. A state's shares are as the DFT code divides it among the atoms, and another division would give other shares.", "zero_of_the_shifts": "The blank only adds HfO₂ to HfO₂, which should shift nothing, yet its vacuum step lies 0.26 ± 0.05 V from that of the stack with no layer, for an unknown cause. So the zero of these shifts is unsure by about that much, and those from the blank were mostly more negative than the measured ones.", "threshold_shift_of_all_cells_V": {"mean": -0.872, "standard_error": 0.078, "cells": 122, "mean_from_the_stack_with_no_layer": -0.612}, "r2SCAN": {"vacuum_step_hafnia_less_silica_eV": -1.549, "slab_gap_eV": 2.49, "highest_filled_state_shares": {"O": 0.47, "Si": 0.03, "Hf": 0.0, "Ag": 0.5, "Be": 0.01}, "lowest_empty_state_shares": {"O": 0.39, "Si": 0.0, "Hf": 0.61, "Ag": 0.0, "Be": 0.0}, "threshold_shift_V": 0.283, "largest_force_left_eV_per_angstrom": 0.072, "dopants": {"Ag": {"effective_coordination_number": 2.6, "oxygen_bond_angstrom": 2.227, "share_of_its_oxygens_on_Si": 0.92, "share_of_its_oxygens_on_Hf": 0.17}, "Be": {"effective_coordination_number": 2.75, "oxygen_bond_angstrom": 1.52, "share_of_its_oxygens_on_Si": 0.6, "share_of_its_oxygens_on_Hf": 0.4}}, "Si_O_Si_bridges": 40, "oxygens_on_one_Si": 16, "O_O_bonds": 0}, "structure_from_the_learned_potentials": {"cell_angstrom": [10.5, 10.5, 28.0], "elements": "O O Si O O O O O O Si Si O Si Si Si O O O Si O O O Si O O O Si Si O O Si O O O Si O Si O O Si O O O O O Si O Si O Si Si O O Si Si Si O O O O O Si O O O O Si Si O O O O Hf O O Hf Hf O O Hf O O O Hf O O O O O O O O O Hf O O O Hf Hf O O Hf O Hf O O Hf O Hf O Hf O O O Hf O Hf Hf O O O O O Hf Hf O Hf Hf Hf Hf O O O O O O Hf O O O O Hf O O O Ag O O Ag Ag Ag Be Be O Ag Ag O", "tags": "0111101110000010111110111110000101101110001000100110001101101110110101012112212111112221121122221122211112222121211112222211211211111122112222221111111111111", "positions_angstrom": [[4.499, 5.243, 7.896], [1.918, 2.657, 9.635], [3.731, 0.841, 15.854], [6.79, 7.514, 16.88], [5.192, 8.487, 11.487], [5.368, 9.921, 7.726], [0.901, 4.836, 13.078], [8.854, 2.468, 11.622], [9.917, 7.683, 9.893], [0.792, 3.009, 8.546], [7.914, 2.068, 6.272], [8.447, 5.785, 8.405], [2.76, 0.124, 5.532], [0.438, 2.083, 5.762], [8.662, 6.516, 9.849], [2.792, 8.955, 5.118], [8.169, 8.73, 13.449], [7.442, 7.457, 10.246], [10.453, 9.157, 10.451], [6.725, 6.578, 12.552], [0.903, 9.994, 9.382], [0.823, 3.657, 5.377], [6.086, 7.234, 11.189], [5.975, 1.192, 9.712], [9.411, 10.236, 11.065], [7.272, 3.468, 9.882], [2.11, 2.11, 11.156], [3.788, 9.513, 7.919], [1.086, 4.467, 7.828], [6.609, 2.054, 5.267], [2.963, 7.455, 5.949], [5.359, 6.026, 10.357], [4.731, 3.863, 5.642], [4.693, 3.536, 9.917], [4.328, 5.085, 9.535], [4.02, 1.155, 5.113], [1.99, 3.772, 13.568], [7.954, 6.392, 14.769], [5.414, 3.668, 15.388], [8.201, 5.135, 6.948], [9.337, 1.757, 5.519], [6.716, 5.608, 6.379], [9.04, 5.199, 10.781], [8.079, 3.522, 6.976], [2.84, 0.066, 7.151], [6.01, 0.874, 8.142], [1.386, 2.552, 14.446], [5.057, 2.26, 5.8], [9.622, 5.495, 6.178], [8.782, 3.588, 10.42], [5.949, 2.662, 10.47], [3.342, 8.028, 7.426], [1.396, 0.926, 5.072], [5.08, 5.308, 6.367], [2.258, 9.882, 10.37], [6.796, 6.259, 15.833], [7.493, 1.018, 7.463], [2.913, 0.696, 11.051], [2.178, 0.24, 15.76], [1.676, 6.366, 5.966], [2.839, 5.459, 9.946], [4.366, 4.887, 15.354], [9.874, 3.141, 9.312], [4.261, 6.503, 5.568], [3.456, 9.334, 9.48], [1.355, 8.878, 11.386], [0.707, 5.04, 6.315], [9.698, 1.11, 11.957], [0.707, 1.94, 7.344], [2.724, 3.135, 12.227], [5.08, 1.998, 7.412], [5.952, 2.499, 12.055], [9.023, 4.707, 21.39], [5.492, 10.181, 19.312], [8.998, 2.335, 18.909], [3.772, 2.12, 22.495], [7.272, 2.121, 22.497], [4.705, 0.73, 14.642], [5.521, 6.069, 22.87], [2.052, 9.3, 17.359], [4.085, 10.243, 17.133], [7.174, 2.43, 17.24], [9.443, 9.927, 15.589], [9.199, 9.227, 17.486], [0.268, 8.843, 21.114], [9.024, 3.264, 22.919], [3.771, 8.842, 21.11], [3.533, 7.83, 17.614], [9.566, 0.658, 13.504], [3.776, 6.121, 20.911], [3.135, 4.669, 14.376], [0.328, 0.026, 17.456], [7.266, 8.841, 21.112], [9.016, 9.955, 21.397], [7.27, 6.122, 20.911], [9.017, 0.821, 22.869], [1.966, 5.526, 19.1], [0.061, 6.195, 18.577], [5.519, 9.959, 21.4], [7.276, 3.592, 21.103], [2.021, 3.262, 22.913], [0.32, 1.446, 18.885], [5.453, 2.189, 19.055], [5.499, 3.472, 17.446], [10.119, 5.221, 16.969], [0.272, 6.123, 20.91], [5.524, 4.709, 21.388], [5.52, 0.824, 22.876], [0.268, 7.366, 22.5], [0.294, 2.512, 17.115], [3.77, 7.367, 22.5], [7.121, 5.07, 16.988], [9.016, 8.51, 22.924], [5.508, 4.869, 19.129], [9.033, 3.527, 17.133], [3.891, 2.125, 16.904], [7.267, 6.262, 18.805], [0.27, 2.119, 22.493], [2.019, 6.067, 22.866], [3.774, 3.591, 21.101], [2.02, 0.82, 22.866], [0.268, 0.872, 20.91], [5.569, 7.418, 19.139], [7.288, 1.09, 18.808], [7.266, 7.366, 22.501], [9.034, 10.29, 19.245], [0.085, 1.366, 15.394], [2.019, 9.954, 21.394], [5.513, 8.882, 17.781], [3.825, 6.153, 18.727], [8.829, 7.51, 18.609], [8.9, 4.997, 19.24], [2.245, 10.084, 19.169], [3.994, 5.019, 16.986], [3.778, 0.872, 20.912], [2.02, 8.51, 22.922], [3.717, 1.171, 18.871], [0.585, 7.948, 17.547], [7.267, 0.872, 20.913], [0.272, 3.592, 21.099], [5.517, 8.513, 22.928], [2.024, 4.706, 21.388], [9.02, 6.069, 22.868], [5.522, 3.266, 22.914], [9.016, 2.622, 15.349], [1.919, 6.34, 11.774], [5.306, 6.222, 15.145], [2.117, 2.253, 19.161], [6.367, 4.486, 12.688], [1.5, 6.823, 8.958], [5.08, 9.905, 13.001], [7.648, 7.363, 13.502], [8.935, 9.775, 14.118], [7.238, 10.031, 17.442], [9.726, 5.381, 14.162], [6.876, 2.026, 14.155], [0.696, 1.587, 11.698]]}, "structure_after_r2SCAN": {"cell_angstrom": [10.5, 10.5, 28.0], "elements": "O O Si O O O O O O Si Si O Si Si Si O O O Si O O O Si O O O Si Si O O Si O O O Si O Si O O Si O O O O O Si O Si O Si Si O O Si Si Si O O O O O Si O O O O Si Si O O O O Hf O O Hf Hf O O Hf O O O Hf O O O O O O O O O Hf O O O Hf Hf O O Hf O Hf O O Hf O Hf O Hf O O O Hf O Hf Hf O O O O O Hf Hf O Hf Hf Hf Hf O O O O O O Hf O O O O Hf O O O Ag O O Ag Ag Ag Be Be O Ag Ag O", "tags": "0111101110000010111110111110000101101110001000100110001101101110110101012112212111112221121122221122211112222121211112222211211211111122112222221111111111111", "positions_angstrom": [[4.499, 5.243, 7.896], [1.856, 2.651, 9.698], [3.268, 0.586, 15.877], [6.298, 7.207, 16.908], [5.304, 8.578, 11.434], [5.368, 9.921, 7.726], [0.456, 4.459, 13.046], [8.782, 2.336, 11.557], [9.934, 7.583, 9.899], [0.792, 3.009, 8.546], [7.914, 2.068, 6.272], [8.447, 5.785, 8.405], [2.76, 0.124, 5.532], [0.438, 2.083, 5.762], [8.676, 6.443, 9.873], [2.792, 8.955, 5.118], [8.11, 8.502, 13.447], [7.48, 7.37, 10.336], [10.448, 9.059, 10.444], [6.536, 6.505, 12.589], [0.876, 9.889, 9.342], [0.823, 3.657, 5.377], [6.068, 7.235, 11.195], [5.928, 1.184, 9.708], [9.342, 10.092, 11.026], [7.228, 3.436, 9.866], [1.998, 1.998, 11.186], [3.788, 9.513, 7.919], [1.086, 4.467, 7.828], [6.609, 2.054, 5.267], [2.963, 7.455, 5.949], [5.311, 6.089, 10.308], [4.731, 3.863, 5.642], [4.652, 3.566, 9.945], [4.306, 5.109, 9.521], [4.02, 1.155, 5.113], [1.641, 3.55, 13.619], [7.654, 6.216, 14.858], [4.936, 3.354, 15.397], [8.201, 5.135, 6.948], [9.337, 1.757, 5.519], [6.716, 5.608, 6.379], [9.028, 5.1, 10.784], [8.079, 3.522, 6.976], [2.84, 0.066, 7.151], [6.01, 0.874, 8.142], [1.099, 2.323, 14.516], [5.057, 2.26, 5.8], [9.622, 5.495, 6.178], [8.746, 3.499, 10.39], [5.894, 2.65, 10.458], [3.342, 8.028, 7.426], [1.396, 0.926, 5.072], [5.08, 5.308, 6.367], [2.225, 9.814, 10.357], [6.427, 5.993, 15.828], [7.493, 1.018, 7.463], [2.863, 0.642, 11.025], [1.705, -0.002, 15.809], [1.676, 6.366, 5.966], [2.805, 5.502, 9.853], [3.974, 4.642, 15.354], [9.844, 3.099, 9.274], [4.261, 6.503, 5.568], [3.45, 9.307, 9.475], [1.332, 8.852, 11.392], [0.707, 5.04, 6.315], [9.583, 0.96, 11.923], [0.707, 1.94, 7.344], [2.539, 2.972, 12.346], [5.08, 1.998, 7.412], [5.88, 2.452, 12.039], [8.574, 4.414, 21.405], [5.044, 9.898, 19.328], [8.528, 2.053, 18.95], [3.322, 1.828, 22.51], [6.822, 1.829, 22.512], [4.249, 0.5, 14.674], [5.072, 5.777, 22.885], [1.61, 9.006, 17.37], [3.638, 9.964, 17.131], [6.735, 2.141, 17.239], [9.052, 9.829, 15.625], [8.775, 8.966, 17.489], [-0.182, 8.551, 21.129], [8.575, 2.972, 22.934], [3.322, 8.55, 21.126], [3.099, 7.552, 17.657], [9.374, 0.499, 13.469], [3.326, 5.829, 20.926], [2.679, 4.532, 14.447], [-0.081, -0.309, 17.59], [6.817, 8.549, 21.127], [8.567, 9.663, 21.412], [6.82, 5.83, 20.926], [8.568, 0.529, 22.884], [1.533, 5.257, 19.122], [-0.378, 5.927, 18.578], [5.07, 9.667, 21.415], [6.827, 3.3, 21.118], [1.571, 2.97, 22.928], [-0.147, 1.165, 18.92], [5.006, 1.904, 19.064], [5.054, 3.178, 17.448], [9.72, 4.92, 17.008], [-0.177, 5.831, 20.925], [5.075, 4.417, 21.403], [5.071, 0.532, 22.891], [-0.181, 7.074, 22.515], [-0.171, 2.211, 17.154], [3.321, 7.075, 22.515], [6.724, 4.783, 16.973], [8.566, 8.218, 22.939], [5.077, 4.583, 19.145], [8.59, 3.264, 17.172], [3.423, 1.856, 16.949], [6.821, 5.979, 18.812], [-0.179, 1.827, 22.509], [1.57, 5.775, 22.881], [3.325, 3.299, 21.116], [1.571, 0.528, 22.882], [-0.182, 0.58, 20.925], [5.135, 7.147, 19.184], [6.831, 0.803, 18.814], [6.817, 7.074, 22.516], [8.567, 9.997, 19.269], [-0.279, 1.181, 15.385], [1.57, 9.662, 21.41], [5.059, 8.596, 17.804], [3.397, 5.88, 18.739], [8.377, 7.236, 18.594], [8.452, 4.722, 19.254], [1.86, 9.749, 19.199], [3.636, 4.803, 16.989], [3.328, 0.58, 20.928], [1.57, 8.218, 22.938], [3.27, 0.87, 18.887], [0.142, 7.652, 17.532], [6.818, 0.58, 20.928], [-0.177, 3.3, 21.114], [5.068, 8.221, 22.944], [1.574, 4.414, 21.403], [8.571, 5.777, 22.883], [5.073, 2.974, 22.93], [8.641, 2.481, 15.321], [1.464, 5.42, 11.429], [4.98, 5.902, 15.07], [1.663, 1.938, 19.196], [6.254, 4.428, 12.684], [1.548, 6.958, 8.877], [4.928, 9.83, 13.03], [7.49, 7.191, 13.582], [8.718, 9.628, 14.11], [6.799, 9.737, 17.458], [9.03, 4.644, 14.022], [6.494, 1.882, 14.168], [0.596, 1.407, 11.692]]}, "run_times": ["melt and quench of 2 cells with the learned potential PET-MAD, 64 runs (157 atoms): 2,013 to 5,368 s each on 4 vCPUs (AMD EPYC, Intel Xeon).", "r²SCAN relaxation, 124 runs (157 atoms): 107 to 749 s each on 16 vCPUs (AMD EPYC, Intel Xeon).", "HSE06 single point, 4 runs (157 atoms): 592 to 692 s each on 16 vCPUs (AMD EPYC)."]}